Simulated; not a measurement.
{"title": "H₂(g) + Cl* → H* + HCl(g), at a surface Si atom at a step's edge on otherwise H-covered 4H-SiC(000-1) with bilayer steps", "sort": "exchange with a surface group", "process": "epitaxy on 4H-SiC from the vapour, or its doping, pretreatment or contamination", "equation": "H₂(g) + Cl* → H* + HCl(g)", "surface": "H-covered 4H-SiC(000-1) with bilayer steps: the face that ends in C, with a strip of the top bilayer, four zigzag chains wide, that runs along ⟨11-20⟩ and repeats every eight. The slab is two atomic layers thinner between the strips. The site is at the edge that ends in atoms with one dangling bond each. At the other edge, a top atom of Si is bonded to the lower terrace, and one of C bears two H. The terraces are far narrower than an off-axis wafer's, and only one of the polytype's two sorts of bilayer is on top. Each dangling bond bears H, except at the reacting site. The site is two neighbouring atoms of a step's edge (Si and Si), of which the first bears Cl and the second H. The step takes place at the first of those two atoms. In the equation, * marks a group on the surface.", "molecules": ["hydrogen"], "series": [{"series": "exchange with a surface group, as the face changes (reaction: H₂(g) + Cl* → H* + HCl(g); crystal: 4H-SiC; cover of the other sites: H; other atom's group: H)", "what_changes": "the face", "here": "(000-1) with bilayer steps, at a surface Si atom at a step's edge"}], "method": {"slab": "The slab has 6 atomic layers, and was built at the bulk's r²SCAN+rVV10 lattice constants. Its lowest two layers are held, as is the underside's ending of H. The top's reconstruction and cover were chosen, and weren't tested against others. For this record DFT relaxed all but the 96 held atoms of the slab's 232 (Si₈₀C₈₀H₇₁Cl), in a periodic cell of 12.30 by 21.30 Å at 90° (2.62 nm²) that is 22.5 Å high.", "dft": "Plane-wave PAW DFT in our DFT code, with a cutoff of 510 eV (around which the plane waves fade out), the single k-point (0.25, 0.25), Gaussian smearing of 0.02 eV and a dipole correction. Each gas is one molecule in a box, at the same cutoff. Structures were converged on r²SCAN+rVV10's own forces, to 0.03 eV/Å unless a doubt says otherwise, by our optimiser, in which a learned potential only chooses the next point. Each energy is then a single point with a search for lower electronic states, magnetic ones included. The values in HSE06-D3(BJ), rev-vdW-DF2, RPBE and ωB97M-V are such single points on r²SCAN+rVV10's structures, and not those methods' own minima or saddles. RPBE has no dispersion term, so can put a state that dispersion binds, as it does a large adsorbed molecule, far too high.", "search": "Paths were searched with the potential PET-MAD (PET-MAD-S 1.6, learned from r²SCAN without spin), with D3(BJ) added. From 1 choice of reacting atoms it relaxed 95 poses with the bonds half made, tried to climb from 2 of them to saddles, and drove the bonds from 10 other starts, and found 12 paths, repeats included. One of the lowest paths was then tried in DFT. Each saddle has a negative curvature in DFT, and was followed down on both sides. A lower path, or another reaction altogether, may exist. Any barrier between the gas and the path's start wasn't searched for in DFT.", "clusters": "A value “on a cluster” is the slab's in ωB97M-V, plus the named method's less ωB97M-V's on C3H11ClSi, which is cut from each structure around the reacting atoms, with H on its 7 cut bonds. A gas is its own cluster. Those runs are our DFT code's, all-electron and scalar-relativistic, with the functionals in x2c-TZVPPall with added diffuse functions, and with no counterpoise correction. CCSD(T) is on restricted Hartree–Fock orbitals, with a frozen core and frozen natural orbitals, in x2c-TZVPPall, and MP2 adds the step to x2c-QZVPPall with diffuse functions, without extrapolating. Whatever the cluster leaves out, such as most of a molecule's binding by dispersion, stays the hybrid's. As a test of the cut, the change from r²SCAN+rVV10 to ωB97M-V in the barrier differs by 0.02 eV between cluster and slab, or 1% of that value.", "zero_point_terms": "They are harmonic, from the vibrations of 9 atoms at and around the reacting bonds, with all the others held. Each is for r²SCAN+rVV10's own states, and needn't suit a method whose value is between others.", "warnings": "The optimiser's points go through the program's interface for dynamics, which can warn of a trajectory's energy whenever the search jumps to an unrelated structure. A real change of electronic state at a given structure shows against its single point, and is then listed as a doubt."}, "known_errors": ["This sort of step hasn't been checked against measurements. Where 17 of our saddles' energies from the gas were set against experiments, mostly for small molecules on silicon and metals, r²SCAN+rVV10 was off by 0.38 eV on average (70% of their mean size), and too low in 16. On the same structures the error was 0.30 eV (55%) in rev-vdW-DF2, 0.28 eV (51%) in RPBE.", "In 94 random steps of this kind, a second search with two to four times the tries found a path more than 0.1 eV lower, or one with no barrier, in 6, where barriers averaged 1.0 eV. Six slower ones hadn't ended, and neither search can find a mechanism that wasn't among its routes.", "On our structures, mostly of non-metals, VASP's single points repeated 133 of r²SCAN+rVV10's barriers to 0.008 eV on average (1% of their mean size), and 159 reaction energies to 0.012 eV (1%). A finer k-mesh moved such values by under 0.01 eV on average (under 1%), and by 0.17 eV at most.", "Energies are electronic ones, extrapolated to no smearing, with no zero-point, thermal or entropy terms and no spin–orbit coupling. They hold for this slab and coverage, and the slab's size wasn't varied for this case."], "reacting_bonds": {"site_and_mechanism": "the two bonds swap partners", "bonds_to_form": ["H233–Si19", "H234–Cl232"], "bonds_to_break": ["H233–H234", "Si19–Cl232"]}, "outcome": "One saddle was found on the path.", "values": [{"quantity": "barrier", "definition": "The energy of the saddle less that of the path's start.", "eV": {"r²SCAN+rVV10": 2.53, "CCSD(T) on a cluster": 2.84, "HSE06-D3(BJ)": 2.56, "rev-vdW-DF2": 2.4, "RPBE": 2.44, "ωB97M-V": 2.68}, "agreement": "The slab's 4 methods with dispersion span 0.28 eV, or 11% of r²SCAN+rVV10's value.", "zero_point_term_to_add_eV": {"r²SCAN+rVV10": 0.02}}, {"quantity": "saddle's energy from the gas", "definition": "The energy of the saddle less that of the reactants apart. It's negative where the saddle lies below the gas's level.", "eV": {"r²SCAN+rVV10": 2.49, "CCSD(T) on a cluster": 2.79, "HSE06-D3(BJ)": 2.5, "rev-vdW-DF2": 2.35, "RPBE": 2.46, "ωB97M-V": 2.63}, "agreement": "The slab's 4 methods with dispersion agree on the sign, and span 0.28 eV, or 11% of r²SCAN+rVV10's value. RPBE, without dispersion, has the same sign as r²SCAN+rVV10.", "zero_point_term_to_add_eV": {"r²SCAN+rVV10": 0.09}}, {"quantity": "reverse barrier", "definition": "The energy of the saddle less that of the path's end.", "eV": {"r²SCAN+rVV10": 1.75, "CCSD(T) on a cluster": 2.05, "HSE06-D3(BJ)": 1.83, "rev-vdW-DF2": 1.65, "RPBE": 1.82, "ωB97M-V": 1.87}, "agreement": "The slab's 4 methods with dispersion span 0.22 eV, or 13% of r²SCAN+rVV10's value.", "zero_point_term_to_add_eV": {"r²SCAN+rVV10": -0.03}}, {"quantity": "adsorption energy", "definition": "The energy of the path's start less that of the reactants apart. It's negative where the gas binds, before it reacts. Only places near the reacting sites were searched.", "eV": {"r²SCAN+rVV10": -0.04, "CCSD(T) on a cluster": -0.05, "HSE06-D3(BJ)": -0.06, "rev-vdW-DF2": -0.05, "RPBE": 0.01, "ωB97M-V": -0.06}, "agreement": "The slab's 4 methods with dispersion agree on the sign, and span 0.02 eV.", "zero_point_term_to_add_eV": {"r²SCAN+rVV10": 0.06}}, {"quantity": "reaction energy", "definition": "The energy of the products apart less that of the reactants apart. It's negative where the step releases energy. The surface after was relaxed from this path's end, and may not be in its lowest form.", "eV": {"r²SCAN+rVV10": 1.02, "CCSD(T) on a cluster": 0.97, "HSE06-D3(BJ)": 0.99, "rev-vdW-DF2": 0.98, "RPBE": 0.66, "ωB97M-V": 1.0}, "agreement": "The slab's 4 methods with dispersion agree on the sign, and span 0.04 eV, or 4% of r²SCAN+rVV10's value. RPBE, without dispersion, has the same sign as r²SCAN+rVV10.", "zero_point_term_to_add_eV": {"r²SCAN+rVV10": 0.1}}, {"quantity": "reaction energy before anything leaves", "definition": "The energy of the path's end less that of the reactants apart.", "eV": {"r²SCAN+rVV10": 0.74, "CCSD(T) on a cluster": 0.74, "HSE06-D3(BJ)": 0.67, "rev-vdW-DF2": 0.7, "RPBE": 0.63, "ωB97M-V": 0.76}, "agreement": "The slab's 4 methods with dispersion agree on the sign, and span 0.09 eV, or 12% of r²SCAN+rVV10's value. RPBE, without dispersion, has the same sign as r²SCAN+rVV10.", "zero_point_term_to_add_eV": {"r²SCAN+rVV10": 0.12}}, {"quantity": "desorption energy of what leaves", "definition": "The energy of the products apart less that of the path's end. It includes the surface's relaxation afterwards, and no barrier to it was searched for.", "eV": {"r²SCAN+rVV10": 0.28, "CCSD(T) on a cluster": 0.23, "HSE06-D3(BJ)": 0.33, "rev-vdW-DF2": 0.27, "RPBE": 0.03, "ωB97M-V": 0.24}, "agreement": "The slab's 4 methods with dispersion agree on the sign, and span 0.09 eV, or 32% of r²SCAN+rVV10's value.", "zero_point_term_to_add_eV": {"r²SCAN+rVV10": -0.03}}], "rate_constants": {"about": "log₁₀ of rates in s⁻¹ over one saddle at one site, by harmonic transition-state theory. Each takes its method's energies, and r²SCAN+rVV10's quantum vibrations of the atoms that the zero-point terms cover, with those under 50 cm⁻¹ raised to that. The spread is that of the methods with dispersion. It isn't the whole error, since tunnelling, other paths, anharmonic motion and the other atoms' entropy are left out. None is given where a barrier is too low for the theory, or from a molecule that the method binds by under 3kT. They haven't been checked against measurements, and aren't rates of growth or etching.", "tables": [{"of": "From the gas over the saddle. It's for a free site and an ideal gas at 1 Torr, and holds while adsorbed molecules mostly desorb again. None is given where they would mostly fill the site.", "rates": [{"celsius": 1100, "log10_per_second": {"r²SCAN+rVV10": -4.3, "CCSD(T) on a cluster": -5.3, "HSE06-D3(BJ)": -4.3, "rev-vdW-DF2": -3.7, "RPBE": -4.1, "ωB97M-V": -4.8}, "spread_in_decades": 1.6}, {"celsius": 1350, "log10_per_second": {"r²SCAN+rVV10": -2.8, "CCSD(T) on a cluster": -3.7, "HSE06-D3(BJ)": -2.8, "rev-vdW-DF2": -2.3, "RPBE": -2.6, "ωB97M-V": -3.2}, "spread_in_decades": 1.4}, {"celsius": 1600, "log10_per_second": {"r²SCAN+rVV10": -1.6, "CCSD(T) on a cluster": -2.4, "HSE06-D3(BJ)": -1.7, "rev-vdW-DF2": -1.3, "RPBE": -1.5, "ωB97M-V": -2.0}, "spread_in_decades": 1.1}]}]}, "states": {"about": "All of these are r²SCAN+rVV10's, unless a key names another method. An atom's number is its place in the cell, and a bonded neighbour is any atom within about 1.3 times the sum of the covalent radii, which at a saddle can be a mere contact. Energies count from the surface before the step, with any arriving gas far away. An imaginary wavenumber is from DFT's curvature along a direction that the optimiser's model gave, so its size is a lower limit. Stiff vibrations are the harmonic ones above 1300 cm⁻¹, of the atoms around the reacting bonds alone. A slab's gap and edges are those of the whole thin slab at its k-points, surface states and underside included, so they aren't the material's own. Those points omit Γ, so they can overstate even the slab's gap, and serve only to compare states. Where a molecule has no bound empty level, its LUMO is a state of its box. The dipole is the whole cell's, and is positive where its positive end is on top.", "in_order": [{"state": "the surface before the step", "is": "a minimum", "lengths_Å": {"Si19–Cl232": 2.12}, "stiff_vibrations_per_cm": [3014, 3014], "bonded_neighbours_Å": {"Si19": "C3 1.85, C2 1.85, C47 1.88, Cl232 2.12", "Cl232": "Si19 2.12"}, "bader_charges_e": {"Si19": 2.91, "Cl232": -0.8}, "gap_eV": {"r²SCAN+rVV10": 3.29, "HSE06-D3(BJ)": 3.89}, "band_edges_from_the_vacuum_eV": {"r²SCAN+rVV10": {"highest_filled": -4.63, "lowest_empty": -1.34}, "HSE06-D3(BJ)": {"highest_filled": -5.03, "lowest_empty": -1.14}}, "dipole_e_Å": 2.36}, {"state": "the arriving gas", "is": "a molecule of H₂", "lengths_Å": {"H233–H234": 0.74}, "stiff_vibrations_per_cm": [4431], "bonded_neighbours_Å": {"H233": "H234 0.74", "H234": "H233 0.74"}, "bader_charges_e": {"H233": 0.0, "H234": 0.0}, "homo_lumo_gap_eV": {"r²SCAN+rVV10": 10.91, "HSE06-D3(BJ)": 11.48}}, {"state": "the path's start", "is": "a minimum", "energy_eV": -0.04, "lengths_Å": {"H233–Si19": 4.07, "H234–Cl232": 3.07, "H233–H234": 0.74, "Si19–Cl232": 2.12}, "stiff_vibrations_per_cm": [3021, 3021, 4392], "bonded_neighbours_Å": {"Si19": "C3 1.85, C2 1.85, C47 1.88, Cl232 2.12", "Cl232": "Si19 2.12", "H233": "H234 0.74", "H234": "H233 0.74"}, "bader_charges_e": {"Si19": 2.91, "Cl232": -0.8, "H233": -0.02, "H234": 0.02, "sum over the atoms from the gas": 0.0}, "gap_eV": {"r²SCAN+rVV10": 3.29, "HSE06-D3(BJ)": 3.89}, "dipole_e_Å": 2.36}, {"state": "the saddle", "is": "a saddle", "energy_eV": 2.49, "lengths_Å": {"H233–Si19": 2.1, "H234–Cl232": 1.93, "H233–H234": 0.8, "Si19–Cl232": 3.56}, "angles_deg": {"H234–H233–Si19": 97, "Cl232–Si19–H233": 50, "H233–H234–Cl232": 176, "Si19–Cl232–H234": 37}, "imaginary_wavenumber_per_cm": 612, "stiff_vibrations_per_cm": [3044, 3045, 3382], "bonded_neighbours_Å": {"Si19": "C2 1.82, C3 1.82, C47 1.85", "Cl232": "none", "H233": "H234 0.80", "H234": "H233 0.80"}, "bader_charges_e": {"Si19": 2.74, "Cl232": -0.74, "H233": -0.24, "H234": 0.19}, "gap_eV": {"r²SCAN+rVV10": 2.18, "HSE06-D3(BJ)": 2.83}, "dipole_e_Å": 2.03}, {"state": "the path's end", "is": "a minimum", "energy_eV": 0.74, "lengths_Å": {"H233–Si19": 1.51, "H234–Cl232": 1.31, "H233–H234": 1.55, "Si19–Cl232": 4.36}, "stiff_vibrations_per_cm": [2017, 2589, 3010, 3011], "bonded_neighbours_Å": {"Si19": "H233 1.51, C2 1.86, C3 1.86, C47 1.87", "Cl232": "H234 1.31", "H233": "Si19 1.51", "H234": "Cl232 1.31"}, "bader_charges_e": {"Si19": 2.88, "Cl232": -0.37, "H233": -0.7, "H234": 0.32}, "gap_eV": {"r²SCAN+rVV10": 3.29, "HSE06-D3(BJ)": 3.89}, "dipole_e_Å": 2.33}, {"state": "the surface after the step", "is": "a minimum", "lengths_Å": {"H233–Si19": 1.5}, "stiff_vibrations_per_cm": [2133, 3007, 3008], "bonded_neighbours_Å": {"Si19": "H233 1.50, C3 1.87, C2 1.87, C47 1.88", "H233": "Si19 1.50"}, "bader_charges_e": {"Si19": 2.88, "H233": -0.71}, "gap_eV": {"r²SCAN+rVV10": 3.29, "HSE06-D3(BJ)": 3.9}, "band_edges_from_the_vacuum_eV": {"r²SCAN+rVV10": {"highest_filled": -4.54, "lowest_empty": -1.25}, "HSE06-D3(BJ)": {"highest_filled": -4.94, "lowest_empty": -1.04}}, "dipole_e_Å": 2.49}, {"state": "the leaving gas", "is": "a molecule of HCl", "lengths_Å": {"H234–Cl232": 1.28}, "stiff_vibrations_per_cm": [2970], "bonded_neighbours_Å": {"Cl232": "H234 1.28", "H234": "Cl232 1.28"}, "bader_charges_e": {"Cl232": -0.29, "H234": 0.29}, "homo_lumo_gap_eV": {"r²SCAN+rVV10": 7.77, "HSE06-D3(BJ)": 8.29}}]}, "structures": {"about": "Positions in Å of the reacting groups and the atoms that hold them, with the vacuum along +z. The slab is periodic in its plane, so two bonded atoms may be printed a cell apart. The minima and saddles are r²SCAN+rVV10's.", "the path's start": "C2 4.60 9.75 13.12; C3 7.70 9.75 13.12; Si19 6.15 8.92 12.54; C47 6.15 8.86 10.66; Cl232 6.15 7.06 13.56; H233 6.16 9.29 16.60; H234 6.16 8.67 16.18", "the saddle": "C2 4.59 9.74 13.13; C3 7.71 9.74 13.13; Si19 6.15 9.04 12.52; C47 6.15 8.86 10.68; Cl232 6.15 5.63 13.53; H233 6.15 8.20 14.44; H234 6.15 7.43 14.21", "the path's end": "C2 4.61 9.74 13.12; C3 7.69 9.74 13.12; Si19 6.15 8.90 12.50; C47 6.15 8.88 10.63; Cl232 6.10 4.91 14.26; H233 6.15 7.48 13.03; H234 6.12 6.09 13.71"}, "run_times": ["relaxations with the learned potential PET-MAD and D3(BJ) (232 atoms): 47 s on 8 vCPUs (Intel Xeon).", "search for the step's paths with the learned potential PET-MAD and D3(BJ) (234 atoms): 2,925 s on 16 vCPUs (AMD EPYC).", "r²SCAN+rVV10 relaxation in our DFT code, with the learned potential PET-MAD choosing the steps, 3 runs (232 to 234 atoms): 74 to 116 s each on 16 vCPUs (AMD EPYC).", "r²SCAN+rVV10 single point in our DFT code, with a search for lower electronic states, 6 runs (232 to 234 atoms): 152 to 217 s each on 16 vCPUs (AMD EPYC, Intel Xeon).", "r²SCAN+rVV10 relaxation of a molecule in our DFT code, with the learned potential PET-MAD choosing the steps, 2 runs (2 atoms): 15 s each on 8 vCPUs (AMD EPYC, Intel Xeon).", "r²SCAN+rVV10 single point of a molecule in our DFT code, with a search for lower electronic states, 2 runs (2 atoms): 18 to 21 s each on 8 vCPUs (AMD EPYC).", "r²SCAN+rVV10 search for saddles and their ends in our DFT code, with the learned potential PET-MAD choosing the steps (234 atoms): 763 s on 16 vCPUs (AMD EPYC).", "rev-vdW-DF2 single point of a molecule in our DFT code, with a search for lower electronic states, 2 runs (2 atoms): 9 to 17 s each on 8 vCPUs (AMD EPYC, Intel Xeon).", "RPBE single point of a molecule in our DFT code, with a search for lower electronic states, 2 runs (2 atoms): 6 to 10 s each on 8 vCPUs (AMD EPYC).", "HSE06-D3(BJ) single point of a molecule in our DFT code, with a search for lower electronic states, 2 runs (2 atoms): 9 to 18 s each on 8 vCPUs (AMD EPYC).", "ωB97M-V single point of a molecule in our DFT code, with a search for lower electronic states, 2 runs (2 atoms): 22 to 41 s each on 8 vCPUs (AMD EPYC).", "rev-vdW-DF2 single point in our DFT code, with a search for lower electronic states (232 atoms): 121 s on 16 vCPUs (AMD EPYC).", "RPBE single point in our DFT code, with a search for lower electronic states (232 atoms): 96 s on 16 vCPUs (AMD EPYC).", "HSE06-D3(BJ) single point in our DFT code, with a search for lower electronic states (232 atoms): 24 s on one H200.", "ωB97M-V single point in our DFT code, with a search for lower electronic states (232 atoms): 88 s on one H200.", "rev-vdW-DF2 single points on 4 structures in our DFT code, with a search for lower electronic states (234 atoms): 472 s on 16 vCPUs (AMD EPYC).", "RPBE single points on 4 structures in our DFT code, with a search for lower electronic states (234 atoms): 463 s on 16 vCPUs (AMD EPYC).", "HSE06-D3(BJ) single points on 4 structures in our DFT code, with a search for lower electronic states (234 atoms): 92 s on one H200.", "ωB97M-V single points on 4 structures in our DFT code, with a search for lower electronic states (234 atoms): 321 s on one H200.", "r²SCAN+rVV10 force constants by finite differences in our DFT code, 5 runs (232 to 234 atoms): 770 to 1,216 s each on 16 vCPUs (AMD EPYC).", "r²SCAN+rVV10 force constants by finite differences in our DFT code, 2 runs (2 atoms): 22 to 34 s each on 8 vCPUs (AMD EPYC).", "single points of a molecule or a capped cluster in HSE06-D3(BJ), ωB97M-V, r²SCAN+rVV10, in a triple-zeta basis, in our DFT code, 7 runs (2 to 16 atoms): 5 to 12 s each on 8 vCPUs (AMD EPYC, Intel Xeon).", "CCSD(T) of a molecule or a capped cluster in a triple-zeta basis, with MP2 in a quadruple-zeta one, in our DFT code, 7 runs (2 to 16 atoms): 5 to 119 s each on 8 vCPUs (AMD EPYC, Intel Xeon)."]}